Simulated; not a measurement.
{"formula": "MnPd3Al2", "space_group": "P4/mmm", "property": "plasma frequency and Fermi velocity", "method": {"name": "r²SCAN", "program": "The DFT code and BoltzTraP2 26.3.1", "known_error": "In our tests on 28 metals, its plasma frequencies missed the measured ones by 13% in the median and were mostly too high, most of all in the magnets Fe and FeSn, at 1.7 and 2.6 times the measured."}, "notes": ["BoltzTraP2 interpolated the bands from 918 irreducible k-points. The sums over the Fermi surface are at 300 K, without spin–orbit coupling. The plasma frequency is Drude's, unscreened. All electrons are taken to have one mean free path λ, which isn't calculated. Correlations that make electrons heavier are left out.", "These are the figures of the magnetic order that is given, and can change much with that order.", "The remaining notes are on the crystal's structure and ground state.", "r²SCAN can give a metal moments that are too large, or that the real one lacks, and can choose the wrong order."], "structure": {"cell": {"a": 2.997, "c": 9.672}, "sites": [["Mn", "1a", 0, 0, 0], ["Pd", "1d", 0.5, 0.5, 0.5], ["Pd", "2h", 0.5, 0.5, 0.1831], ["Al", "2g", 0, 0, 0.3369]], "relaxed_in": "r²SCAN", "starting_structure": "a calculated one from the Alexandria database"}, "values": {"plasma_frequency_eV": 5.35, "rms_fermi_velocity_1e5_m_per_s": 6.85, "resistivity_times_mean_free_path_1e-16_ohm_m2": 12.4, "lowest_plasma_frequency_eV": 3.15, "highest_plasma_frequency_eV": 6.16, "resistivity_times_mean_free_path_along_best_axis_1e-16_ohm_m2": 9.4, "resistivity_times_mean_free_path_along_worst_axis_1e-16_ohm_m2": 33.5}, "ground_state": {"method": "r²SCAN", "program": "dft", "energy_above_hull_meV_per_atom": 18, "magnetic_order": "antiferromagnetic"}, "notes_on_the_results": {"notes": ["The plasma frequency is 6.16 eV in the ab plane and 3.15 along c, with a root mean square of 5.35. On their own k-mesh, these sums have 0.34 states per eV and atom at the Fermi level.", "The resistivity times λ is 9.40 × 10⁻¹⁶ Ω m² in the ab plane and 33.5 along c, with a harmonic mean of 12.4."]}, "run_times": {"this_property": ["r²SCAN single point with band energies, 8 runs (12 atoms, 512 k-points, spin-polarised): from 19 s (bands at 60 k-points) to 43 s (bands at 459 k-points) on 16 vCPUs (AMD EPYC), summing to 4.1 min.", "BoltzTraP2, band interpolation and Boltzmann transport, 4 runs (12 atoms, 14 bands): from 10 s (60 irreducible k-points) to 29 s (918 irreducible k-points) on 4 vCPUs (AMD EPYC), summing to 61 s.", "Together these used 70 vCPU-minutes."]}}